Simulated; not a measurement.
{"formula": "PdAu2Sb6", "space_group": "P-31m", "property": "electric field gradients and quadrupole couplings", "method": {"name": "r²SCAN+rVV10", "program": "our DFT code", "known_error": "These runs use's own PAW data, which differ from the ground state's."}, "notes": ["The gradients are for atoms at rest. Vzz is the tensor's principal value of largest size. A coupling is the size of eQVzz/h, for the isotope's tabulated quadrupole moment Q (Stone, IAEA, INDC(NDS)-0833, 2021).", "Spin–orbit coupling is left out, which can move the gradients at and beside Au and Sb. In our tests it moved some heavy elements' by next to nothing, and Bi's in Bi₂Se₃ by over half."], "caution": "Some of these results are doubtful; see the notes after them.", "structure": {"cell": {"a": 7, "c": 5.388}, "sites": [["Pd", "1a", 0, 0, 0], ["Au", "2d", "1/3", "2/3", 0.5], ["Sb", "6k", 0.3574, 0, 0.2027]], "relaxed_in": "r²SCAN+rVV10", "starting_structure": "a calculated one from the Alexandria database"}, "values": {"sites": {"Pd": {"Vzz_1e21_V_per_m2": -2.02, "asymmetry": 0.0, "isotope": "105Pd", "quadrupole_coupling_size_MHz": 32.2, "highest_NQR_line_MHz": 9.67}, "Au": {"Vzz_1e21_V_per_m2": -2.56, "asymmetry": 0.0, "Vzz_axis": "along c", "isotope": "197Au", "quadrupole_coupling_size_MHz": 33.9, "highest_NQR_line_MHz": 17.0}, "Sb": {"Vzz_1e21_V_per_m2": 4.53, "asymmetry": 0.97, "isotope": "121Sb", "quadrupole_coupling_size_MHz": 59.5, "highest_NQR_line_MHz": 15.8}}}, "ground_state": {"method": "r²SCAN+rVV10", "program": "our DFT code", "energy_above_hull_meV_per_atom": 68, "magnetic_order": "none"}, "notes_on_the_results": {"notes": ["By Löwdin's projections in our DFT code, Au's d orbitals hold 9.54 electrons, and dxy + dx²−y² − (dxz + dyz)/2 − dz² is +0.01, with z along the axis of Vzz. These counts move charge from anions to cations, so they compare only between sites with like neighbours, and to about 0.03 electron. A positive imbalance makes Vzz more positive, but uneven p orbitals, which aren't counted, often outweigh it.", "The gradient at Pd is what is left of large parts that cancel. In our repeats of gradients over 0.3 × 10²¹ V/m² that passed our other checks, our DFT code's and VASP's sizes differed by over a quarter at 3 of 36 sites of Pd.", "The gradient at Au is less sure than the known error says. Those of linear gold(I) were 11 to 38% too small, and those of square-planar gold(III) up to 1.9 mm/s off, most of all where the measured one is near zero.", "At Pd and Sb, a coarser mesh of k-points may change the gradient by up to a quarter, or by 0.04 × 10²¹ V/m² where it is small.", "Where the asymmetry is near 1, Vzz's sign and axis say little."]}, "run_times": {"this_property": ["Our DFT code, r²SCAN+rVV10 single point with electric field gradients (9 atoms, 2,160 k-points): 3.1 min on 4 vCPUs (Intel Xeon).", "Our DFT code, r²SCAN+rVV10 single point with electric field gradients on a coarser k-mesh as a check (9 atoms, 972 k-points): 97 s on 4 vCPUs (Intel Xeon).", "Our DFT code, r²SCAN+rVV10 single point (9 atoms, 441 k-points): 31 s on 4 vCPUs (AMD EPYC).", "Together these used 21 vCPU-minutes."]}}